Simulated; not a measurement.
{"formula": "HfNi5Si", "space_group": "P4/mmm", "property": "orbital make-up of the electronic states", "method": {"name": "r²SCAN, with Löwdin's projections of the states", "program": "our DFT code", "known_error": "In our tests on 61 crystals, our DFT code and VASP agreed within 0.05 eV on a centre and 1 point on a share nine times in ten, but another choice of orbitals often changes a share by 10 to 60% of itself, and typically moves a centre by 0.1 eV, or by 0.3 for an early metal's d and 0.7 for a metal's p."}, "notes": ["Our DFT code projects the states on free atoms' orbitals, made orthogonal by Löwdin's method, and our own script averages over energy, so counts and shares are approximate.", "A shell's centre is the mean energy of the middle 80% of its filled states, over all its element's atoms, and its marks are the means around their 10% and 90% points. Its count includes its share of the bonds, so a formally empty shell has one too.", "Energies are from the Fermi level, and states are counted down to −12 eV, or −17 for Hf 5d and Si 3p. A shell may have gaps between its marks, so its centre is a mean and needn't be a level. Weight in a distant band can pull a mark far out, and the centre too.", "Densities of states are of both spins, and are converged to about 5%, except beside narrow peaks and in dips. Those at the Fermi level are averaged over about 0.1 eV, so beside a steep edge they take in its tail.", "The rest of the states lies in shells that aren't named, such as most elements' outer s, or in no orbital, as between the atoms. Most metals' empty p shells aren't projected on, so their neighbours' counts and shares take in part of that weight.", "These states are calculated without spin–orbit coupling, which would split Hf 5d."], "values": {"filled_shells": {"Hf 5d": {"electrons_per_atom": 3.2, "centre_eV": -3.49, "lower_mark_eV": -5.4, "upper_mark_eV": -1.6}, "Ni 3d": {"electrons_per_atom": 8.9, "centre_eV": -2.51, "lower_mark_eV": -4.1, "upper_mark_eV": -1.3}, "Si 3p": {"electrons_per_atom": 3.2, "centre_eV": -4.69, "lower_mark_eV": -6.7, "upper_mark_eV": -1.7}}, "states_at_the_fermi_level_per_eV_per_atom": 0.24, "mean_states_per_eV_per_atom_in_ranges_from_the_fermi_level": {"−1.5 to 0 eV": 0.63, "−0.3 to 0 eV": 0.14, "0 to 0.3 eV": 0.41, "0 to 1.5 eV": 0.61}, "shares_at_the_fermi_level_percent": {"Ni 3d": 58, "Si 3p": 16, "Hf 5d": 5, "the rest": 21}, "states_at_the_fermi_level_per_eV_per_atom_of_its_element": {"Hf 5d": 0.087, "Ni 3d": 0.19, "Si 3p": 0.27}}, "structure": {"cell": {"a": 3.697, "c": 6.359}, "sites": [["Hf", "1a", 0, 0, 0], ["Ni", "1c", 0.5, 0.5, 0], ["Ni", "4i", 0, 0.5, 0.2912], ["Si", "1d", 0.5, 0.5, 0.5]], "relaxed_in": "r²SCAN", "starting_structure": "a calculated one from the Alexandria database"}, "ground_state": {"method": "r²SCAN", "program": "our DFT code", "energy_above_hull_meV_per_atom": 85, "magnetic_order": "none"}, "notes_on_the_results": {"notes": ["Within 1.5 eV of the Fermi level the density of states, per eV and atom and averaged over about 0.1 eV, is highest (2.36) at the lower end of that range. Within 1.5 eV of the Fermi level it is lowest (0.10) at −0.35 eV."]}, "run_times": {"this_property": ["Our DFT code, r²SCAN single point with density of states (7 atoms, 600 k-points, 3,564-point k-mesh for the density of states): 50 s on 4 vCPUs (AMD EPYC)."]}}